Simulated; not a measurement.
{"formula": "Zr3Ir2PdZn3", "space_group": "P-62m", "property": "relaxed structure and formation energy", "method": {"name": "r²SCAN", "program": "dft", "known_error": "On alloys and other crystals with few anions or none in our tests, it missed measured formation enthalpies by 0.05 eV per atom and volumes by 1.5% on average. Its competing phases and elements may have used any of our builds. Put on one zero, their energies agreed within 0.13 meV per atom in nine of ten, but about one magnetic run in fifty ended in another state."}, "notes": ["A learned potential took the relaxation's first steps, and DFT finished it. No distortion of lower symmetry was looked for, except any that an order of spins or orbitals brings, so the crystal may be unstable against one.", "The values with spin–orbit coupling rest on a further run, with no atom moved. All the others leave it out.", "The hull is built from a list of measured and predicted phases of these elements, in the same method. Most of those were relaxed by a learned potential and then loosely by DFT, which in a few left the potential's cell as it was.", "In our tests the cohesive energies of 22 transition metals missed by 0.4 eV per atom on average, and a compound carries its elements' errors in proportion.", "The states at the Fermi level are averaged over about 0.1 eV.", "Our list of phases has no other structure of this formula, so none was compared."], "values": {"formation_energy_eV_per_atom": -0.729, "energy_above_hull_meV_per_atom": 11, "cohesive_energy_eV_per_atom": 5.16, "band_gap_eV": 0.0, "states_at_fermi_level_per_eV_per_atom": 0.63, "unenhanced_sommerfeld_coefficient_mJ_per_K2_per_mol_of_atoms": 1.49, "density_g_per_cm3": 10.39, "volume_Å3_per_atom": 17.06, "magnetic_order": "none", "formation_energy_with_spin_orbit_eV_per_atom": -0.728, "band_gap_with_spin_orbit_eV": 0.0, "states_at_fermi_level_with_spin_orbit_per_eV_per_atom": 0.57, "dimensions_of_bonding": 3, "is_polar": false, "nearest_neighbours_Å": {"Pd–Zn": 2.56, "Ir–Zn": 2.68, "Zr–Ir": 2.77}, "neighbours": {"Zr": "4 Ir at 2.77 Å, 6 Zn (2 at 2.91 and 4 at 3.09 Å), 1 Pd at 2.93 Å and 2 Zr at 3.42 Å", "Ir": "3 Zn at 2.68 Å and 6 Zr at 2.77 Å", "Pd": "6 Zn at 2.56 Å and 3 Zr at 2.93 Å", "Zn": "2 Pd at 2.56 Å, 2 Ir at 2.68 Å and 6 Zr (2 at 2.91 and 4 at 3.09 Å)"}, "shortest_distances_of_other_pairs_Å": {"Zn–Zn": 3.3, "Ir–Ir": 3.42, "Pd–Pd": 3.42}, "lowest_mixture_of_other_formulas": [{"formula": "ZrIrZn", "space_group": "Cmcm", "share_of_atoms": 0.667, "formation_energy_eV_per_atom": -0.81, "structure_is_from": "Alexandria"}, {"formula": "ZrPdZn", "space_group": "P-62m", "share_of_atoms": 0.333, "formation_energy_eV_per_atom": -0.6, "structure_is_from": "our own calculations"}], "energy_above_that_mixture_meV_per_atom": 11}, "structure": {"cell": {"a": 7.204, "c": 3.417}, "sites": [["Zr", "3f", 0.4074, 0, 0], ["Ir", "2d", "1/3", "2/3", 0.5], ["Pd", "1a", 0, 0, 0], ["Zn", "3g", 0.7352, 0, 0.5]], "relaxed_in": "r²SCAN", "before_relaxation": {"source": "a calculated one from the Open Quantum Materials Database", "space_group": "P-62m", "cell": {"a": 7.332, "c": 3.353}, "sites": [["Zr", "3f", 0.4033, 0, 0], ["Ir", "2d", "1/3", "2/3", 0.5], ["Pd", "1a", 0, 0, 0], ["Zn", "3g", 0.7317, 0, 0.5]]}}, "notes_on_the_results": {"notes": ["The formation energy is relative to ω-Zr (lower in r²SCAN than its usual form), fcc Ir, fcc Pd (ferromagnetic in r²SCAN, unlike the real metal; the moments lower that metal by about 10 meV per Pd atom) and hcp Zn.", "No lower state came from starting with parallel or opposed spins."]}, "run_times": {"relaxation_and_ground_state": ["The learned potential PET-MAD, first guess at the structure, which DFT may not use (9 atoms): 12 s on 4 vCPUs (AMD EPYC).", "r²SCAN single point, 9 runs: from 10 s (9 atoms, 250 k-points, light settings) to 35 s (18 atoms, 5×5×5 k-mesh, spin-polarised, light settings) on 4 vCPUs (AMD EPYC), summing to 2.8 min.", "r²SCAN single point, 3 runs (18 atoms, 180 k-points, spin-polarised, light settings): 24 to 31 s each on 16 vCPUs (AMD EPYC), summing to 84 s.", "r²SCAN relaxation (9 atoms, 300 k-points, 6 steps): 35 s on 4 vCPUs (AMD EPYC).", "r²SCAN single point with band energies (9 atoms, 432 k-points, bands at 140 k-points): 14 s on 16 vCPUs (AMD EPYC).", "r²SCAN single point with density of states (9 atoms, 144 k-points, 1,152-point k-mesh for the density of states): 20 s on 4 vCPUs (AMD EPYC).", "r²SCAN+SOC single point with density of states (9 atoms, 144 k-points, 1,152-point k-mesh for the density of states): 24 s on 16 vCPUs (AMD EPYC).", "Together these used 48 vCPU-minutes."]}}